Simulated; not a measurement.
{"formula": "Ba6AgIn3", "space_group": "P2_1/m", "property": "relaxed structure and formation energy", "method": {"name": "r²SCAN", "program": "dft", "known_error": "On alloys and other crystals with few anions or none in our tests, it missed measured formation enthalpies by 0.05 eV per atom and volumes by 1.5% on average. Its competing phases and elements may have used any of our builds. Put on one zero, their energies agreed within 0.13 meV per atom in nine of ten, but about one magnetic run in fifty ended in another state."}, "notes": ["The hull is built from a list of measured and predicted phases of these elements, in the same method. Most of those were relaxed by a learned potential and then loosely by DFT, which in a few left the potential's cell as it was.", "In our tests the cohesive energies of 22 transition metals missed by 0.4 eV per atom on average, and a compound carries its elements' errors in proportion.", "The states at the Fermi level are averaged over about 0.1 eV.", "A label such as Ba1 counts that element's sites, in the structure's order.", "The formation energy is relative to bcc Ba, fcc Ag and tetragonal In.", "Our list of phases has no other structure of this formula, so none was compared."], "values": {"formation_energy_eV_per_atom": -0.39, "energy_above_hull_meV_per_atom": 42, "cohesive_energy_eV_per_atom": 2.62, "band_gap_eV": 0.0, "states_at_fermi_level_per_eV_per_atom": 0.65, "unenhanced_sommerfeld_coefficient_mJ_per_K2_per_mol_of_atoms": 1.53, "density_g_per_cm3": 5.27, "volume_Å3_per_atom": 40.19, "magnetic_order": "none", "dimensions_of_bonding": 3, "is_polar": false, "nearest_neighbours_Å": {"In–In": 3.38, "Ba–Ag": 3.4, "Ba–In": 3.46}, "neighbours": {"Ba1": "7 In at 3.46 to 4.07 Å and 5 Ba at 3.82 to 4.05 Å [anticuboctahedron]", "Ba2": "4 In (1 at 3.61, 2 at 3.90 and 1 at 4.14 Å), 3 Ag (2 at 3.62 and 1 at 3.65 Å) and 6 Ba at 4.01 to 4.10 Å", "Ba3": "4 In (2 at 3.68, 1 at 3.76 and 1 at 3.93 Å) and 6 Ba at 3.95 to 4.11 Å", "Ba4": "1 Ag at 3.40 Å, 3 In (2 at 3.74 and 1 at 3.82 Å) and 6 Ba at 3.82 to 4.06 Å", "Ba5": "3 Ag (1 at 3.48 and 2 at 3.55 Å), 3 In (1 at 3.55 and 2 at 4.01 Å) and 6 Ba (1 at 4.03, 1 at 4.05 and 4 at 4.06 Å)", "Ba6": "1 Ag at 3.45 Å, 5 In at 3.49 to 4.18 Å and 5 Ba (2 at 4.01, 1 at 4.10 and 2 at 4.11 Å)", "Ag": "8 Ba at 3.40 to 3.65 Å [cube]", "In1": "3 In (1 at 3.38 and 2 at 3.65 Å) and 8 Ba at 3.46 to 4.07 Å", "In2": "1 In at 3.38 Å and 9 Ba at 3.68 to 4.18 Å", "In3": "9 Ba at 3.49 to 4.14 Å and 2 In at 3.65 Å"}, "lowest_mixture_of_other_formulas": [{"formula": "Ba28In11", "space_group": "Imm2", "share_of_atoms": 0.459, "formation_energy_eV_per_atom": -0.395, "structure_is_by_analogy": true}, {"formula": "BaIn", "space_group": "Cmcm", "share_of_atoms": 0.341, "formation_energy_eV_per_atom": -0.579, "structure_is_from": "the Materials Project"}, {"formula": "BaAg", "space_group": "Pnma", "share_of_atoms": 0.2, "formation_energy_eV_per_atom": -0.267, "structure_is_from": "the Materials Project"}], "energy_above_that_mixture_meV_per_atom": 42}, "structure": {"cell": {"a": 10.464, "b": 5.911, "c": 14.075, "beta": 112.57}, "sites": [["Ba", "2e", 0.0236, 0.25, 0.4196], ["Ba", "2e", 0.2547, 0.25, 0.9935], ["Ba", "2e", 0.3636, 0.25, 0.3593], ["Ba", "2e", 0.3758, 0.25, 0.6434], ["Ba", "2e", 0.6618, 0.25, 0.1717], ["Ba", "2e", 0.8322, 0.25, 0.8482], ["Ag", "2e", 0.5393, 0.25, 0.9043], ["In", "2e", 0.0618, 0.25, 0.7185], ["In", "2e", 0.7406, 0.25, 0.5321], ["In", "2e", 0.9872, 0.25, 0.147]], "relaxed_in": "r²SCAN", "before_relaxation": {"source": "a calculated one from the Alexandria database", "space_group": "P2_1/m", "cell": {"a": 10.447, "b": 5.99, "c": 14.068, "beta": 111.68}, "sites": [["Ba", "2e", 0.0203, 0.25, 0.4175], ["Ba", "2e", 0.251, 0.25, 0.994], ["Ba", "2e", 0.3634, 0.25, 0.3558], ["Ba", "2e", 0.3799, 0.25, 0.6406], ["Ba", "2e", 0.6604, 0.25, 0.1722], ["Ba", "2e", 0.8325, 0.25, 0.8451], ["Ag", "2e", 0.538, 0.25, 0.9036], ["In", "2e", 0.0703, 0.25, 0.7181], ["In", "2e", 0.7373, 0.25, 0.5338], ["In", "2e", 0.9864, 0.25, 0.1436]]}}, "notes_on_the_results": {"notes": ["DFT reaches this structure both by itself and after a learned potential has taken the relaxation's first steps. No distortion of lower symmetry was looked for, except any that an order of spins or orbitals brings, so the crystal may be unstable against one.", "No lower state came from starting with parallel or opposed spins."]}, "run_times": {"relaxation_and_ground_state": ["The learned potential PET-MAD, first guess at the structure, which DFT may not use (20 atoms): 14 s on 4 vCPUs (AMD EPYC).", "r²SCAN single point, 2 runs (20 atoms, 12 k-points, spin-polarised): 1.9 to 2.0 min each on 4 vCPUs (Intel Xeon).", "r²SCAN single point, 12 runs (20 atoms, 50 k-points, light settings): from 8 s to 2.2 min (spin-polarised) on 16 vCPUs, summing to 10 min.", "r²SCAN relaxation, 3 runs (20 atoms): from 27 s (48 k-points, 7 steps) to 55 s (120 k-points, 3 steps) on 16 vCPUs, summing to 2.0 min.", "r²SCAN single point with band energies (20 atoms, 60 k-points, bands at 120 k-points): 89 s on 16 vCPUs (Intel Xeon).", "Together these used 4.0 vCPU-hours."]}}